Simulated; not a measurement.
{"formula": "UO", "space_group": "Fm-3m", "property": "relaxed structure and ground state", "method": {"name": "rev-vdW-DF2", "program": "VASP 6.6.1", "in_general": "The crystal is relaxed with density functional theory in VASP, a plane-wave PAW code, using rev-vdW-DF2, a nonlocal van der Waals functional, with spin. DFT starts from a learned potential's guess (PET-MAD or PET-OMat) where that lies near the starting structure, and from the starting structure too where the guess goes far. A few collinear magnetic orders are tried wherever a moment survives, and the relaxation keeps the starting symmetry unless such an order lowers it. All this is at 0 K, for perfectly ordered crystals, without zero-point energy, spin–orbit coupling or a Hubbard U. VASP gives the energies, forces and stresses, and our own optimiser moves the atoms and the cell, with the stress corrected for the finite cutoff.", "caveats": ["The moments on uranium are the spins alone, without the orbital moment, which opposes the spin and is usually as large or larger. The real moments on uranium, and their order, may be quite different, and in many such metals they vanish.", "Spin–orbit coupling, which is left out, splits the 5f bands of uranium, and DFT can miss strong correlation in them, so the real states at the Fermi level may be quite different.", "A partly filled f shell can have several states, which VASP didn't search, so this one may not be the lowest. We haven't tested this functional against measurements on such crystals.", "The ground state's runs didn't search the filling of the open d or f shell, so a state of lower energy, perhaps with a gap, may have been missed.", "Rock-salt UO is known only with some C or N in place of O. This is the ideal pure compound."]}, "notes": ["The moments on uranium are the spins alone, without the orbital moment, which opposes the spin and is usually as large or larger. The real moments on uranium, and their order, may be quite different, and in many such metals they vanish.", "Uranium has no stable isotope, so this crystal is radioactive.", "A partly filled f shell can have several states, which VASP didn't search, so this one may not be the lowest. We haven't tested this functional against measurements on such crystals."], "values": {"volume_Å3_per_atom": 14.14, "density_g_per_cm3": 14.91, "formation_energy_eV_per_atom": -2.4, "band_gap_eV": 0.0, "magnetic_order": "ferromagnetic", "net_spin_moment_μB_per_formula_unit": 1.91, "largest_atomic_spin_moment_μB": 1.52}, "structure": {"cell": {"a": 4.836}, "sites": [["U", "4a", 0, 0, 0], ["O", "4b", 0.5, 0.5, 0.5]], "relaxed_in": "rev-vdW-DF2", "starting_structure": "a calculated one from the Materials Project", "before_relaxation": {"space_group": "Fm-3m", "cell": {"a": 4.863}, "sites": [["U", "4a", 0, 0, 0], ["O", "4b", 0.5, 0.5, 0.5]]}}, "notes_on_the_results": {"notes": ["Relaxed UO: space group Fm-3m, 2 atoms in the primitive cell, 14.14 Å³ per atom, 14.91 g/cm³", "Neighbours: U has 6 O at 2.42 Å [UO₆ octahedron]. O has 6 U at 2.42 Å. The shortest U–U distance is 3.42 Å.", "Formation energy: −2.400 eV per atom, from α-U (space group Cmcm) and O₂ molecules.", "Magnetism: ferromagnetic, with a net moment of 1.91 μB per formula unit (μ₀M = 0.785 T). The pairs that O bridges at over 140° are U–O–U at 4.84 Å (180°). The moments within atomic spheres, whose radii are about 0.4 of each atom's shortest bond and so grow with it, are U 1.52, O −0.04 μB.", "This is the lowest state found from 15 collinear starts. On the structure relaxed from parallel spins, rougher runs with fewer k-points give the states these energies in meV per U, by the share of U–U pairs that are opposed: parallel, 0; 1/4 at 3.42 Å and half at 4.84 Å, +31; half at 3.42 Å and all at 4.84 Å, +39; 1/3 at 3.42 Å and 1/3 at 4.84 Å, +41. With each relaxed and with the full k-points, the best other state lies 5.6 meV per U higher. The list leaves out further states, from +83 up.", "Band gap (rev-vdW-DF2): none, so it is a metal. The density of states at the Fermi level, averaged over about 0.1 eV, is 2.10 per eV per atom. Its spin polarisation is 72%, in favour of the majority spin. Spin–orbit coupling, which is left out, splits the 5f bands of uranium, and DFT can miss strong correlation in them, so the real states at the Fermi level may be quite different."]}, "run_times": {"this_calculation": ["The learned potential PET-OMat, first guess at the structure, which DFT may not use (2 atoms): 12 s on 4 vCPUs (AMD EPYC).", "VASP, rev-vdW-DF2 single point, 18 runs: from 10 s (2 atoms, 8×8×8 k-mesh, light settings) to 6.0 min (8 atoms, 1,024 k-points, spin-polarised) on 16 vCPUs, summing to 15 min.", "The learned potential PET-OMat, finite-difference Hessian to precondition DFT's relaxation, 8 runs: from 9 s to 13 s (both of those: 4 atoms) on 4 vCPUs (AMD EPYC), summing to 89 s.", "VASP, rev-vdW-DF2 relaxation, 8 runs (spin-polarised): from 56 s (2 atoms, 12×12×12 k-mesh, 3 steps) to 8.6 min (8 atoms, 1,024 k-points, 4 steps) on 16 vCPUs (AMD EPYC), summing to 34 min.", "VASP, rev-vdW-DF2 single point with band energies (2 atoms, 16×16×16 k-mesh, bands at 132 k-points, spin-polarised): 46 s on 16 vCPUs (AMD EPYC).", "Together these used 13 vCPU-hours."]}}